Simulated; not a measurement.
{"formula": "Sr2H3B5O11", "space_group": "C2", "property": "refractive index and optical absorption", "method": {"name": "r²SCAN by independent particles, moved to HSE06's gap, without excitons, local fields, phonons or spin–orbit coupling", "program": "dft", "known_error": "In our tests on 54 crystals with direct gaps over 1.2 eV, it missed the refractive index measured below the gap by 3% on average, while Abbe numbers were about a quarter too high, and absorption near the edge was often only half the measured."}, "notes": ["The onsets share the error of HSE06's gap. In our tests on 19 crystals other than halides to which it gave over 6 eV, HSE06 missed the measured gap, mostly an edge of absorption, by 0.65 eV on average, and was usually too narrow.", "The remaining notes are on the crystal's structure and ground state.", "The gap in r²SCAN is typically 20 to 30% too narrow, by our tests."], "structure": {"cell": {"a": 10.231, "b": 8.017, "c": 6.384, "beta": 127.71}, "sites": [["Sr", "4c", 0.2033, 0, 0.9139], ["H", "2a", 0, 0.7256, 0], ["H", "4c", -0.0151, 0.6922, 0.7147], ["B", "2b", 0, 0.3839, 0.5], ["B", "4c", 0.0736, 0.2167, 0.2546], ["B", "4c", 0.2327, 0.4688, 0.4922], ["O", "2a", 0, 0.1391, 0], ["O", "4c", 0.0527, 0.2915, 0.7358], ["O", "4c", 0.0679, 0.7246, 0.8969], ["O", "4c", 0.1435, 0.4935, 0.5838], ["O", "4c", 0.1455, 0.0754, 0.4518], ["O", "4c", 0.2012, 0.3399, 0.3257]], "relaxed_in": "r²SCAN", "starting_structure": "a measured one from the Crystallography Open Database"}, "values": {"refractive_index_at_long_wavelengths": 1.61, "electronic_permittivity": 2.59, "refractive_index_at_589_nm": 1.62, "refractive_index_at_589_nm_by_polarisation": {"at 62° from c": 1.6, "along b": 1.62, "at 24° from a": 1.65}, "birefringence_at_long_wavelengths": 0.044, "birefringence_at_589_nm": 0.045, "abbe_number": 85, "onset_of_direct_absorption_at_1_per_μm_eV": 7.57, "onset_above_band_gap_eV": 0.2, "onset_of_direct_absorption_at_10_per_μm_eV": 8.58, "direct_absorption_at_589_nm_per_μm": 0, "efficiency_of_an_ideal_solar_cell_0.5_μm_thick_by_direct_absorption_percent": 0.0}, "ground_state": {"method": "r²SCAN", "program": "dft", "energy_above_hull_meV_per_atom": 0, "magnetic_order": "none"}, "notes_on_the_results": {"notes": ["Every transition is moved up by 1.18 eV, which makes the least direct gap 7.47 eV, as in HSE06. The band gap in HSE06 is 7.38 eV, and without phonons nothing is absorbed between the two.", "The transition across r²SCAN's least direct gap, at Γ, is allowed: its Kane energy 2|p|²/m is 1.11 eV, as a mean over polarisations.", "Some polarisation reaches 1 per μm at 7.49 eV, and at 7.99 eV all of them do, a spread of 0.50 eV. The first polarisation lies at 5° from a and the last nearly perpendicular to the ab plane, 87° apart.", "Up to 14 eV, the mean ε₂, smoothed by 0.1 eV, has a peak of 2.7 at 11.8 eV."]}, "run_times": {"this_property": ["HSE06 single point with band energies (21 atoms, 3×3×3 k-mesh, bands at 6 k-points): 27 s on 16 vCPUs (AMD EPYC).", "r²SCAN single point with independent-particle optics, 2 runs (21 atoms, 105 k-points): 34 s (1 k-point for the optics, 48 empty bands) and 7.5 min (64 empty bands, k·p interpolation between the k-points) on 4 vCPUs (AMD EPYC).", "Together these used 40 vCPU-minutes."]}}